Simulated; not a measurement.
{"formula": "ZnFe2(SeO3)4", "space_group": "Pc", "property": "band gap", "method": {"name": "HSE06, without phonons or spin–orbit coupling", "program": "dft", "known_error": "In our tests on 44 magnetic insulators of 3d metals, HSE06 missed the measured gap, mostly an edge of absorption, by 0.7 eV on average, and was usually too wide."}, "notes": ["HSE06's band edges were sought on its k-mesh, at points where the ground state's bands lie at or near their edges, and where its own levels pointed to a narrower gap. So a place that symmetry doesn't fix is usually taken from those bands, and is only rough.", "Excitations within a partly filled d shell can absorb light far below this gap.", "Coordinates of k are in the reciprocal axes of the conventional cell.", "The remaining notes are on the crystal's structure and ground state.", "r²SCAN+U can choose the wrong magnetic order, or give one to a crystal that really has none."], "values": {"band_gap_eV": 3.48, "gap_type": "indirect, but nearly direct", "valence_top_at": "near k = (0, 0, 0.33)", "conduction_bottom_at": "zone-boundary point k = (0.5, 0, 0)", "least_direct_gap_eV": 3.5, "least_direct_gap_at": "near k = (0, 0, 0.33)", "sizes_of_the_largest_moments_within_atomic_spheres_μB": {"Fe": 4.04, "O": 0.11}}, "structure": {"cell": {"a": 8.223, "b": 8.033, "c": 8.091, "beta": 92.26}, "sites": [["Zn", "2a", 0.0002, 0.0997, -0.0005], ["Fe", "2a", 0.1629, 0.2621, 0.4055], ["Fe", "2a", 0.6539, 0.2367, 0.8989], ["Se", "2a", 0.3408, 0.0685, 0.1081], ["Se", "2a", 0.4835, 0.4419, 0.5748], ["Se", "2a", 0.7485, 0.1798, 0.3203], ["Se", "2a", 0.9722, 0.4026, 0.7066], ["O", "2a", 0.046, 0.4688, 0.3573], ["O", "2a", 0.1431, 0.305, 0.6476], ["O", "2a", 0.175, 0.19, 0.165], ["O", "2a", 0.2235, 0.0169, 0.449], ["O", "2a", 0.3886, 0.3361, 0.4132], ["O", "2a", 0.4436, 0.215, 0.0086], ["O", "2a", 0.5855, 0.2795, 0.667], ["O", "2a", 0.6393, 0.008, 0.3497], ["O", "2a", 0.6405, 0.4711, 0.9713], ["O", "2a", 0.7981, 0.164, 0.1148], ["O", "2a", 0.8945, 0.2477, 0.8301], ["O", "2a", 0.9347, 0.1291, 0.4134]], "relaxed_in": "r²SCAN+U (U = 2.5 eV on Fe)", "starting_structure": "a calculated one from the Materials Project"}, "ground_state": {"method": "r²SCAN+U", "program": "dft", "energy_above_hull_meV_per_atom": 1, "band_gap_eV": 2.51, "magnetic_order": "antiferromagnetic"}, "run_times": {"this_property": ["HSE06 single point with band energies (38 atoms, 3×3×3 k-mesh, bands at 9 k-points, spin-polarised): 4.1 min on 32 vCPUs (AMD EPYC)."]}}